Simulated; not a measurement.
{"formula": "Cs4K2BiP", "space_group": "P-6m2", "property": "effective masses", "method": {"name": "r²SCAN+rVV10 without spin–orbit coupling or phonons, as the bare bands' conductivity masses, averaged over each edge's carriers at 300 K", "program": "The DFT code and BoltzTraP2 26.3.1"}, "notes": ["A carrier's mass is the harmonic mean over directions.", "The distance to the next band is the least at one k-point, among the states within 0.1 eV of the edge.", "Spin–orbit coupling on its heavy atoms can change the masses markedly.", "The remaining notes are on the crystal's structure and ground state.", "The ground state's two gaps alone don't show whether spin–orbit coupling has inverted the bands.", "Without spin–orbit coupling, the gap in r²SCAN+rVV10 of a compound of Pb, Bi or Po can be far wider than the real one, as it is in PbTe and Bi₂Te₃.", "With spin–orbit coupling a gap in r²SCAN+rVV10 is usually too narrow, unless the bands are inverted, so it needn't be nearer the real one than the gap without."], "caution": "Some of these results are doubtful; see the notes after them.", "values": {"electron_mass_mₑ": 0.2, "electron_masses_by_direction_mₑ": {"in the ab plane": 0.2, "along c": 0.19}, "electron_density_of_states_mass_mₑ": 0.19, "effective_density_of_conduction_states_at_300_K_per_cm3": 2e+18, "conduction_bottom_at": "Γ", "distance_to_the_next_conduction_band_eV": 1.55, "hole_mass_mₑ": 2.3, "hole_masses_by_direction_mₑ": {"in the ab plane": 2.4, "along c": 2.3}, "hole_density_of_states_mass_mₑ": 4.7, "effective_density_of_valence_states_at_300_K_per_cm3": 2.5e+20, "valence_top_at": "M", "distance_to_the_next_valence_band_eV": 0.04}, "structure": {"cell": {"a": 6.042, "c": 11.669}, "sites": [["Cs", "2g", 0, 0, 0.3417], ["Cs", "2h", "1/3", "2/3", 0.1767], ["K", "1e", "2/3", "1/3", 0], ["K", "1f", "2/3", "1/3", 0.5], ["Bi", "1a", 0, 0, 0], ["P", "1d", "1/3", "2/3", 0.5]], "relaxed_in": "r²SCAN+rVV10", "starting_structure": "a calculated one from the Open Quantum Materials Database"}, "ground_state": {"method": "r²SCAN+rVV10", "program": "dft", "energy_above_hull_meV_per_atom": 25, "magnetic_order": "none"}, "notes_on_the_results": {"notes": ["Spin–orbit coupling may invert these bands, which would make these masses false."], "on_the_method": {"known_error": "Spin–orbit coupling takes much of this crystal's gap, so these masses can be far off, which our tests don't cover."}}, "run_times": {"this_property": ["r²SCAN+rVV10 single point with band energies, 2 runs (8 atoms, 75 k-points): 15 s (bands at 24 k-points) and 15 s (bands at 13 k-points) on 4 vCPUs (Intel Xeon).", "r²SCAN+rVV10 single point with band energies, 4 runs (8 atoms, 75 k-points): from 6 s (bands at 46 k-points) to 24 s (bands at 320 k-points) on 16 vCPUs (Intel Xeon), summing to 65 s.", "BoltzTraP2, band interpolation and Boltzmann transport (8 atoms, 6 bands, 165 irreducible k-points): 11 s on 4 vCPUs (AMD EPYC).", "Together these used 20 vCPU-minutes."]}}